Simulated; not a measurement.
{"formula": "ScPd2Cu3", "space_group": "C2/c", "property": "optical response and colour of a metal", "method": {"name": "r²SCAN", "program": "dft", "known_error": "In our tests on 21 metals, its reflectance near 633 nm missed the measured one by 4 percentage points in the median, but by 19 to 28 in copper, TiN and AuAl₂, and in an earlier test by 38 in VN."}, "notes": ["The spectrum is that of independent particles, without local fields or spin–orbit coupling. The free electrons' damping isn't calculated, but taken as 0.1 eV. The transitions between bands are smeared by 0.1 eV, and their lifetimes, which would smooth peaks and dips, are left out.", "A reflectance is a flat surface's at normal incidence, and the colour is that of its mirror reflection in daylight. They and ε are means over polarisations. The film is free-standing and has that mean ε, and the sunlight is AM1.5G. The sphere is far smaller than the wavelength, and a value for a range is a mean over photon energy.", "r²SCAN puts the filled d bands of Cu too high, so any transitions from them begin too low, in a true metal by some tenths of an eV.", "The lowest plasmon is taken as the first energy at which ε₁ rises through zero with an ε₂ under 2, or under 5 if that zero is sharp. The strongest peak of energy loss can lie far higher. Over 8 eV ε₁ often grazes zero, so the plasmon can be many eV wide, and another zero could have counted. Its energy hasn't been tested against measurement."], "structure": {"cell": {"a": 5.329, "b": 8.1, "c": 7.909, "beta": 98.96}, "sites": [["Sc", "4e", 0, 0.1334, 0.25], ["Pd", "8f", 0.1543, 0.1407, 0.6121], ["Cu", "4e", 0, 0.5812, 0.25], ["Cu", "8f", 0.1572, 0.3832, 0.0494]], "relaxed_in": "r²SCAN", "starting_structure": "a calculated one from the Alexandria database"}, "values": {"unscreened_plasma_energy_of_free_electrons_eV": 4.19, "least_unscreened_plasma_energy_over_polarisations_eV": 3.49, "polarisation_of_plasmon_and_onset": "in the direction in which the crystal conducts best", "lowest_plasmon_eV": 9.36, "interband_onset_eV": null, "reflectance_percent": {"450 nm": 50, "550 nm": 52, "633 nm": 51, "650 nm": 51}, "permittivity_at_633_nm": {"ε1": -0.11, "ε2": 17}, "interband_ε2": {"0.5 eV": 85, "0.75 eV": 51, "1 eV": 32, "1.25 eV": 25, "1.5 eV": 19, "2 eV": 16, "3 eV": 14, "5 eV": 7.4}, "plasmonic_quality_−ε1/ε2_at_633_nm": 0.01, "colour_CIELAB": {"L*": 77, "a*": -1, "b*": 1, "C*": 2}, "sunlight_absorbed_by_an_opaque_piece_percent": 40, "daylight_through_a_10_nm_film_percent": 26, "width_of_hyperbolic_range_eV": 0.0, "absorption_of_a_small_sphere_in_water_um2_per_um3": {"400 to 700 nm": 16, "700 to 1350 nm": 6.2}, "mean_interband_ε2_from_800_to_2500_nm": 39}, "ground_state": {"method": "r²SCAN", "program": "dft", "energy_above_hull_meV_per_atom": 101, "magnetic_order": "none"}, "notes_on_the_results": {"notes": ["The free electrons' plasma energy is 4.19 eV (4.7 along c, 4.3 perpendicular to the bc plane and 3.5 along b). The plasmon is given for light polarised in the direction in which the crystal conducts best. That polarisation's ε₁ first rises through zero at 1.79 eV, but with an ε₂ of 12 that is too damped to count as a plasmon. The lowest zero that is sharp, or has little loss, is the plasmon at 9.36 eV.", "For light polarised in the direction in which the crystal conducts best, the ε₂ of the transitions between bands is already over 1 at 0.3 eV, the lowest energy that is looked at, so no onset is given. A clear window, in which it stays under 1 just above the plasmon, is looked for only where the plasmon lies under 5 eV.", "At 633 nm, by axis, ε is −5.4 + 16i nearly perpendicular to the bc plane, 2.4 + 14i at 3° from c and 2.6 + 20i along b. Depending on the polarisation, the reflectance runs from 45 to 58%, a contrast of 13 points.", "The absorption of a small sphere of it in water has no strong, clear peak between 0.5 and 5 eV, but rises to 72 μm² per μm³ by 5 eV. The sphere's plasmon needs ε₁ near −3.5 and a small ε₂.", "From 1.70 eV to 2.81 eV, ε₁ is negative for one polarisation and positive for another. But to count as hyperbolic it has to be larger in size than ε₂ in both, and no such range is 0.05 eV wide. Within that stretch it comes nearest at 2.08 eV, where ε is −4.0 + 15i perpendicular to the bc plane and 3.7 + 15i along c."]}, "run_times": {"this_property": ["r²SCAN single point with independent-particle optics (12 atoms, 384 k-points, 192-point k-mesh for the optics, 189 bands, k·p interpolation between the k-points): 98 s on 16 vCPUs (Intel Xeon)."]}}